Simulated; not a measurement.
{"formula": "C11H8AuCl2N", "space_group": "Cc", "property": "band gap", "method": {"name": "HSE06, without phonons or spin–orbit coupling, but for the values that name the coupling", "program": "dft", "known_error": ""}, "notes": ["HSE06's band edges were sought on its k-mesh, at points where the ground state's bands lie at or near their edges, and where its own levels pointed to a narrower gap. So a place that symmetry doesn't fix is usually taken from those bands, and is only rough.", "The change that spin–orbit coupling makes to the gap is from HSE06 made self-consistent with it.", "Coordinates of k are in the reciprocal axes of the conventional cell."], "structure": {"cell": {"a": 14.044, "b": 10.048, "c": 7.336, "beta": 93.78}, "sites": [["N", "4a", 0.0028, 0.1747, 0.0056], ["H", "4a", 0.0571, 0.4915, 0.9242], ["H", "4a", 0.1219, 0.2595, 0.9064], ["H", "4a", 0.1659, 0.4264, 0.2532], ["H", "4a", 0.2373, 0.3532, 0.6981], ["H", "4a", 0.2541, 0.2207, 0.1923], ["H", "4a", 0.3031, 0.1739, 0.6266], ["H", "4a", 0.3932, 0.0222, 0.0353], ["H", "4a", 0.4164, 0.2334, 0.0791], ["Au", "4a", 0.0486, 0.0178, 0.4856], ["C", "4a", 0.0154, 0.4075, 0.9652], ["C", "4a", 0.0524, 0.2803, 0.9551], ["C", "4a", 0.2364, 0.4333, 0.2026], ["C", "4a", 0.2766, 0.4435, 0.673], ["C", "4a", 0.286, 0.317, 0.1683], ["C", "4a", 0.368, 0.4358, 0.6091], ["C", "4a", 0.3744, 0.1856, 0.581], ["C", "4a", 0.3774, 0.3236, 0.1048], ["C", "4a", 0.4142, 0.3117, 0.5682], ["C", "4a", 0.4183, 0.4466, 0.0769], ["C", "4a", 0.4252, 0.0756, 0.5289], ["Cl", "4a", 0.0864, 0.2387, 0.4648], ["Cl", "4a", 0.1989, 0.039, 0.8701]], "relaxed_in": "r²SCAN+rVV10", "starting_structure": "a measured one from the Crystallography Open Database"}, "values": {"band_gap_eV": 3.44, "gap_type": "direct", "valence_top_at": "near k = (0.74, 0, −0.24)", "conduction_bottom_at": "near k = (0.74, 0, −0.24)", "least_direct_gap_eV": 3.44, "band_gap_with_spin_orbit_eV": 3.45, "gap_type_with_spin_orbit": "indirect, but nearly direct", "least_direct_gap_with_spin_orbit_eV": 3.47}, "ground_state": {"method": "r²SCAN+rVV10", "program": "dft", "energy_above_hull_meV_per_atom": 229, "band_gap_eV": 2.69, "band_gap_with_spin_orbit_eV": 2.7, "magnetic_order": "none"}, "notes_on_the_results": {"notes": ["The conduction bands are as low at the zone-boundary point k = (1, 0, 0), to within 0.01 eV.", "The remaining notes are on the crystal's structure and ground state.", "Its volume ends 6% smaller and its cell's c ends 6% shorter than in the measured structure from which it began. The calculation leaves out thermal and zero-point expansion."]}, "run_times": {"this_property": ["HSE06 single point with band energies (46 atoms, 3×3×3 k-mesh, bands at 8 k-points): 53 s on 32 vCPUs (Intel Xeon).", "HSE06 single point with band energies (46 atoms, 9 k-points, bands at 3 k-points): 22 s on 16 vCPUs (AMD EPYC).", "HSE06+SOC single point with band energies (46 atoms, 9 k-points, bands at 3 k-points): 4.3 min on 32 vCPUs (Intel Xeon).", "Together these used 2.8 vCPU-hours."]}}